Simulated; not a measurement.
{"formula": "Na4Ag2SbP", "space_group": "Amm2", "property": "spin–orbit splittings at the band edges", "method": {"name": "r²SCAN with spin–orbit coupling", "program": "dft", "known_error": "In our tests on 11 semiconductors with no atom heavier than tellurium, r²SCAN's split-off energies were typically 5% under the measured ones (in Carrier and Wei, arXiv:cond-mat/0403409), while its gaps are usually too narrow, and its spin splittings have had only one test against measurement (Sakano et al., arXiv:1205.3005)."}, "notes": ["The bands, and so the gap, were made self-consistent with spin–orbit coupling, with no atom moved.", "Coordinates of k are in the reciprocal axes of the conventional cell."], "caution": "The crystal's structure or ground state is in some doubt; see the notes after the results.", "structure": {"cell": {"a": 5.639, "b": 8.956, "c": 7.564}, "sites": [["Na", "4d", 0, 0.1712, 0], ["Na", "4e", 0.5, 0.1816, 0.287], ["Ag", "4c", 0.2517, 0, 0.6717], ["Sb", "2a", 0, 0, 0.3681], ["P", "2b", 0.5, 0, 0.9361]], "relaxed_in": "r²SCAN", "starting_structure": "a calculated one from the Open Quantum Materials Database"}, "values": {"r²SCAN_gap_without_the_coupling_eV": 0.93, "r²SCAN_gap_with_the_coupling_eV": 0.89, "valence_top_at": "zone-boundary point k = (0, 1, 0)", "conduction_bottom_at": "near k = (0, 0.04, 0)", "valence_spin_splitting_meV": 0, "valence_spin_splitting_coefficient_α_eV_Å": "under 0.05", "conduction_spin_splitting_meV": 15, "conduction_spin_splitting_coefficient_α_eV_Å": 0.27}, "ground_state": {"method": "r²SCAN", "program": "dft", "energy_above_hull_meV_per_atom": 11, "magnetic_order": "none"}, "notes_on_the_results": {"notes": ["Without the coupling, neither edge is a threefold level that lies clear of the other bands, so no split-off energy is given.", "Spins at the valence edge: the band's two branches lie within 1 meV of each other. Near the zone-boundary point k = (0, 1, 0) they have no splitting that is linear in k, or one with a coefficient under 0.05 eV Å. The fit gives about 0.032, which is too small to be resolved here.", "Spins at the conduction edge: the band's two branches lie 15 meV apart. The edge lies 0.029 Å⁻¹ from Γ, where time reversal makes them meet, and 3.9 meV lower than the band there. Near Γ they part by 2αk, with a linear coefficient α of 0.27 eV Å along [0 1 0], 0.06 along [1 0 0], and next to nothing at right angles to both. The spins keep mostly to one axis, along [1 0 0]. Their component along it makes up 96% of their squared length, with each direction of k weighted by its splitting squared. Rashba's pattern makes up 70% of the spins' squared length, with the same weights.", "The remaining notes are on the crystal's structure and ground state.", "Without spin–orbit coupling, a narrow gap in r²SCAN of a compound of Sb, Te, Hg or Tl can be too wide as well as too narrow."]}, "run_times": {"this_property": ["r²SCAN+SOC single point with band energies (8 atoms, 48 k-points, with a search for the band edges over many further k-points): 18 s on 16 vCPUs (Intel Xeon)."]}}